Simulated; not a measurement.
{"formula": "CsAgPu2S4", "space_group": "Cmcm", "property": "electric field gradients and quadrupole couplings", "method": {"name": "r²SCAN+rVV10", "program": "dft", "known_error": "In our tests on 74 crystals, none a known magnet or with a U, 83 quadrupole couplings lay typically 10% from the measured ones, but small ones can be far off, and in four salts with nearly degenerate d orbitals Fe's Mössbauer splittings were mostly 1.6 to 3 times too large."}, "notes": ["The gradients are for atoms at rest. Vzz is the tensor's principal value of largest size. A coupling is the size of eQVzz/h, for the isotope's tabulated quadrupole moment Q (Stone, IAEA, INDC(NDS)-0833, 2021). A site's number counts its element's sites in the structure's order.", "Spin–orbit coupling is left out, which can move the gradients at and beside Pu. In our tests it moved some heavy elements' by next to nothing, and Bi's in Bi₂Se₃ by over half.", "The gradients are those of the magnetic state, whose order, uneven filling of the orbitals or slight distortion can give a site a gradient or an asymmetry that the structure's symmetry forbids. Where it makes a site's atoms differ, the largest is given. An NQR line leaves out the hyperfine field of that order, which would split it.", "The remaining notes are on the crystal's structure and ground state.", "A partly filled 5f shell has several states in r²SCAN, and a calculation can end in one that is up to 0.1 eV per atom above the lowest, with another gap and another ranking of the magnetic orders.", "r²SCAN puts the filled 5f levels of plutonium too high and the empty ones too low, so the real gap may be much wider than r²SCAN's.", "The ground state's two gaps alone don't show whether spin–orbit coupling has inverted the bands.", "r²SCAN+rVV10 can choose the wrong magnetic order, or give one to a crystal that really has none."], "caution": "Some of these results are doubtful; see the notes after them.", "values": {"sites": {"Cs": {"Vzz_1e21_V_per_m2": -3.58, "asymmetry": 0.5, "isotope": "133Cs", "quadrupole_coupling_size_MHz": 0.297, "highest_NQR_line_MHz": 0.062}, "Ag": {"Vzz_1e21_V_per_m2": -4.18, "asymmetry": 0.06}, "Pu": {"Vzz_1e21_V_per_m2": null}, "S1": {"Vzz_1e21_V_per_m2": -1.64, "asymmetry": 0.83, "Vzz_axis": "at 72° to its shortest bond (to Pu)", "isotope": "33S", "quadrupole_coupling_size_MHz": 2.76, "highest_NQR_line_MHz": 1.53}, "S2": {"Vzz_1e21_V_per_m2": 4.72, "asymmetry": 0.64, "Vzz_axis": "along a", "isotope": "33S", "quadrupole_coupling_size_MHz": 7.92, "highest_NQR_line_MHz": 4.22}, "S3": {"Vzz_1e21_V_per_m2": 3.63, "asymmetry": 0.01, "Vzz_axis": "along its bonds to Ag and Pu", "isotope": "33S", "quadrupole_coupling_size_MHz": 6.09, "highest_NQR_line_MHz": 3.05}}}, "structure": {"cell": {"a": 4.152, "b": 14.231, "c": 14.22}, "sites": [["Cs", "4c", 0, 0.1137, 0.25], ["Ag", "4c", 0, 0.8348, 0.25], ["Pu", "8f", 0, 0.37, 0.0609], ["S", "4a", 0, 0, 0], ["S", "4c", 0, 0.4323, 0.25], ["S", "8f", 0, 0.2554, 0.599]], "relaxed_in": "r²SCAN+rVV10", "starting_structure": "a calculated one from the Alexandria database"}, "ground_state": {"method": "r²SCAN+rVV10", "program": "dft", "energy_above_hull_meV_per_atom": 21, "magnetic_order": "ferromagnetic", "kind_of_order_is_decided_in_this_method": false}, "notes_on_the_results": {"notes": ["In 10²¹ V/m², Vzz comes out as +11.7 (asymmetry 0.38) at Pu. That isn't given as a value, since the f shell may be partly filled, and this calculation can't be relied on for which of its orbitals are filled.", "By Löwdin's projections, S1's p orbital along the axis of Vzz holds 1.59 electrons, and the two across it 1.53 each on average; S2's p orbital along the axis of Vzz holds 1.53 electrons, and the two across it 1.59 each on average; S3's p orbital along the axis of Vzz holds 1.52 electrons, and the two across it 1.55 each on average. These counts move charge from anions to cations, so they compare only between sites with like neighbours, and to about 0.03 electron. In our tests an imbalance of under 0.2 electron followed the gradient poorly.", "Where the asymmetry is near 1, Vzz's sign and axis say little.", "The remaining notes are on the crystal's structure and ground state.", "The ground state's moments on plutonium are the spins alone, without the orbital moments that spin–orbit coupling brings. The real moments on plutonium, and their order, may be quite different, or they may vanish.", "The magnetic order is undecided, since the lowest states are too close to rank with confidence.", "The gap depends on the order: in r²SCAN+rVV10 and on the same k-points, another state, with opposed spins and no net moment, has a gap that is 0.41 eV wider."]}, "run_times": {"this_property": ["r²SCAN+rVV10 single point with electric field gradients (16 atoms, 96 k-points, spin-polarised): 78 s on 16 vCPUs (Intel Xeon).", "r²SCAN+rVV10 single point (16 atoms, 96 k-points, spin-polarised): 91 s on 16 vCPUs (Intel Xeon).", "Together these used 45 vCPU-minutes."]}}